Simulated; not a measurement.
{"formula": "PbUO2(SeO3)2", "space_group": "Pmc2_1", "property": "point defect", "of": {"defect": "Pb on U's site"}, "method": {"name": "r²SCAN supercell at one k-point, searched from several starting structures in PBEsol, corrected for its size, and set against HSE06's band edges", "program": "VASP 6.6.1, with our DFT code for the band edges and the permittivity, and pydefect 0.10.1 for the correction"}, "notes": ["Charges from +4 to −2 were calculated, in a supercell of 96 atoms whose images lie 11.8 Å apart. There, at one mean-value k-point, away from Γ, VASP relaxed 21 defect structures with PBEsol, and then, with r²SCAN, the best at each charge that the defect held. A relaxation stops, often at its first step in the second functional, once it is predicted to gain under 4 meV more in the first or 8 meV in the second, and that gain is counted. One that runs out of steps may have up to 50 meV left. The size correction (after Kumagai and Oba) uses a static permittivity of 8.1 to 18.6 by axis.", "The band edges are HSE06's, by our DFT code, 3.5 eV apart. Aligned by the mean electrostatic potential, HSE06's valence-band top lies 0.44 eV below r²SCAN's, and its conduction-band bottom 0.94 eV above r²SCAN's, whose gap is 2.16 eV with the supercell's settings. These values leave out spin–orbit coupling, which narrows the ground state's gap by 0.19 eV. Unless it is said below, a deep level stays put while those edges move, so its depth changes by that edge's shift.", "This Pb has no valence electron left to give once the defect's charge is −2, so at 0 the further holes are on the host's atoms. Only the nearest neighbours are listed, so longer bonds may be left out.", "The remaining notes are on the crystal's structure and ground state.", "Where empty 5f levels set the gap, that in r²SCAN can be far narrower than a hybrid functional's, and we haven't tested it against measurement.", "With spin–orbit coupling a gap in r²SCAN is usually too narrow, so it needn't be nearer the real one than the gap without."], "caution": "Some of these results are doubtful; see the notes after them.", "structure": {"cell": {"a": 11.955, "b": 5.922, "c": 11.464}, "sites": [["Pb", "2a", 0, 0.0082, 0], ["Pb", "2b", 0.5, 0.4377, 0.2003], ["U", "4c", 0.2481, 0.5039, 0.4454], ["Se", "2a", 0, 0.3531, 0.2516], ["Se", "2b", 0.5, 0.1043, 0.9326], ["Se", "4c", 0.2677, 0.1391, 0.669], ["O", "2a", 0, 0.0893, 0.1995], ["O", "2b", 0.5, 0.1993, 0.7948], ["O", "4c", 0.1073, 0.3318, 0.3503], ["O", "4c", 0.1529, 0.3249, 0.0313], ["O", "4c", 0.1652, 0.1975, 0.5692], ["O", "4c", 0.2197, 0.2508, 0.7951], ["O", "4c", 0.3463, 0.3406, 0.3589], ["O", "4c", 0.3518, 0.3509, 0.6135], ["O", "4c", 0.3902, 0.245, 0.9969]], "relaxed_in": "r²SCAN", "starting_structure": "a measured one from the Crystallography Open Database"}, "values": {"stable_charges": null, "transition_levels": null, "formation_energy_with_fermi_level_at_valence_band_top_eV": null, "formation_energy_with_fermi_level_in_mid_gap_eV": null}, "ground_state": {"method": "r²SCAN", "program": "our DFT code", "energy_above_hull_meV_per_atom": 0, "magnetic_order": "none"}, "notes_on_the_results": {"notes": ["The defect's levels aren't settled, since at a charge of +2 the whole cell rearranged. Started from the same rearrangement, the perfect supercell gains nothing that matters in PBEsol, so the rearrangement is the defect's own, and reaches too far for this cell.", "The study goes on without counting those runs of the defect, so none of the numbers below is settled. As the Fermi level rises through the gap, the defect's charge goes from +3 to 0, then −1, then −2. (+3/0) isn't settled: at a charge of +1, its electron might trap itself in so polar a crystal, and no distortion that would trap it was calculated. The charge of 0 may not be stable at all, since the state at a charge of +1 may lie lower. (0/−1) isn't settled: it comes out 0.88 eV above the valence-band top and 2.67 eV below the conduction-band bottom, but would move towards the trapped hole's level by as much as that one is too deep. The crossing (0/−2) doesn't depend on that, and lies 1.16 eV above the valence-band top. (−1/−2) lies 1.45 eV above the valence-band top and 2.10 eV below the conduction-band bottom: its hole traps itself on a single O (one with 2 Pb neighbours). That comes from the closed shell's own orbital, counted from the band edge, which avoids the self-interaction that spreads such a carrier. This level moves with that edge, so HSE06's shift is no part of its depth.", "At a charge of −2, it has 3 O at 1.98 to 2.37 Å, where U had 3 O at 1.81 to 2.25 Å. At a charge of 0, it has 5 O at 1.99 to 2.42 Å, where U had 5 O at 1.81 to 2.46 Å, and one O atom has moved 0.9 Å towards the defect's site. At a charge of +3, with one unpaired electron and 74% of the atoms' spin on two O, it has 5 O at 2.12 to 2.38 Å, where U had 5 O at 1.81 to 2.46 Å, and lies 0.7 Å off the site, and one O atom has moved 1.6 Å off its site, and two O have formed a bond of 1.26 Å. At a charge of −1 the defect has the trapped hole. 86% of its orbital is on one O. The O's 2 bonds to Pb, of 1.98 to 2.27 Å, lengthen by between 0.06 and 0.33 Å.", "Formation energy, not settled: 3.77 eV with the Fermi level in mid-gap (2.62 eV at the valence-band top and 0.23 eV at the conduction-band bottom), under the conditions of growth that favour the defect most, with chemical potentials, counted from the elements at 0 K, of −1.85 eV for Pb and −9.78 eV for U, in equilibrium with O₂ gas at 1000 K and 1 bar and solid PbSeO₃ from the Materials Project. Under the conditions that favour it least, it costs 0.72 eV more.", "At a charge of −1 the defect can capture an electron from the conduction-band bottom, which frees 2.10 eV. Its luminescence isn't settled, since its levels aren't, so these numbers are only for information. The atoms then move, by 6.1 amu^½ Å in mass-weighted distance, and give 1.03 eV to phonons, so the emission peaks at 1.07 eV. Of that relaxation, 0.34 eV is the correction for the cell's size, mostly for the ions' polarisation beyond it. The motion and its forces are only those within the cell. By the forces that set off that motion, the phonons' mean energy is 38 meV, and so the Huang–Rhys factor is 27. That makes the band 0.47 eV wide at half its height in the cold, and 0.59 eV at 300 K. The two states' parabolas cross 0.28 eV up, which is the classical barrier to capture without light. Any error in HSE06's gap passes into these energies.", "At a charge of +4 and +2 at least one starting structure didn't settle, or rearranged the whole cell, and is left out. Much of the conduction-band bottom lies on U, whose 5f levels r²SCAN misplaces, so the defect's levels are less sure than usual.", "These further numbers aren't settled. Another state at a charge of +2 isn't counted, since the whole cell rearranged. A state at a charge of +1 isn't counted, since this method can't put a further, loosely held hole on the same footing as the trapped first one. If they are counted, then by r²SCAN's own states, at +4, +3, +2, +1, 0, −1 and −2, without the trapped one, (+3/+2) lies 0.67 eV above the valence-band top, (+2/0) lies 0.85 eV above the valence-band top and the metastable (+2/+1) lies 0.88 eV above the valence-band top.", "The remaining notes are on the crystal's structure and ground state.", "The ground state's band edges weren't searched for again with spin–orbit coupling, so its gap with that may be too wide."], "on_the_method": {"known_error": "This sort of defect wasn't checked systematically, but donors' levels deeper than 0.1 eV were 0.4 eV from measured ones on average, and anion vacancies' 0.6 eV; formation energies were 0.5 eV off for Schottky and Frenkel pairs, nearly all in halides, and a like calculation of neutral oxygen vacancies was 0.8 eV off."}}, "run_times": {"this_property": ["Our DFT code, r²SCAN single point (48 atoms, 12 k-points): 48 s on 4 vCPUs (AMD EPYC).", "Our DFT code, HSE06 single point (48 atoms, 8 k-points): 4.3 min on 32 vCPUs (AMD EPYC).", "Our DFT code, r²SCAN single point with band energies (48 atoms, 45 k-points, bands at 4 k-points): 28 s on 16 vCPUs (AMD EPYC).", "Our DFT code, r²SCAN DFPT Γ-point phonons, permittivity and Born charges with their ground state (48 atoms, 24 k-points, 96-point k-mesh for the field's response in a reduced basis): 5.6 h on 16 vCPUs (AMD EPYC).", "pydefect, finite-size charge corrections, 36 runs: 2 to 6 s each on 4 vCPUs, summing to 1.7 min.", "Its runs, timed or not, include those on the perfect crystal, and any on an element, but not those behind its hull of competing phases."]}}